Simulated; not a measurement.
{"formula": "YNiO3", "space_group": "R-3c", "property": "magnetic ground state among collinear orders", "method": {"name": "r²SCAN+U (U = 2.4 eV on Ni)", "program": "dft", "known_error": "On oxides and halides with a U in our tests, it told rightly whether a magnet has a net moment or is an antiferromagnet in 158 of 184, missed measured ordered moments by 0.3 μB on average, and gave an order to 10 of 11 that really have none. Its competing phases and elements may have used any of our builds. Put on one zero, their energies agreed within 0.13 meV per atom in nine of ten, but about one magnetic run in fifty ended in another state."}, "notes": ["The moments are spins alone, and a site's is that within a sphere whose radius is about 0.4 of its atom's shortest bond.", "The polarisation is averaged over about 0.1 eV."], "caution": "Some of these results are doubtful; see the notes after them.", "values": {"magnetic_order": "ferromagnetic", "kind_of_order_is_decided_in_this_method": true, "net_moment_μB_per_formula_unit": 1.0, "magnetisation_T": 0.22, "site_moments_μB": {"Ni": 1.15, "O": -0.07}, "spin_polarisation_at_fermi_level_percent": 100, "whole_band_gap_of_the_insulating_spin_eV": 2.81, "list_of_orders": [{"order": "parallel spins", "energy_meV_per_magnetic_atom": 0}, {"order": "spins opposed in 1/6 of the Ni–Ni pairs at 3.75 Å and 1/3 at 5.20 Å", "energy_meV_per_magnetic_atom": 38}, {"order": "spins opposed in 1/3 of the Ni–Ni pairs at 3.75 Å and 2/3 at 5.20 Å", "energy_meV_per_magnetic_atom": 118}, {"order": "spins opposed in half of the Ni–Ni pairs at 3.75 Å and 1/3 at 5.20 Å", "energy_meV_per_magnetic_atom": 121}, {"order": "spins opposed in all of the Ni–Ni pairs at 3.75 Å and none at 5.20 Å (0.9 μB on Ni)", "energy_meV_per_magnetic_atom": 460}]}, "measured": ["Measured on YNiO3 (monoclinic distorted perovskite, insulating state, P21/c): ordered moment 1.4 μB (powder, for Ni).", "Measured on YNiO3 (monoclinic distorted perovskite, insulating state, P21/c): ordered moment 0.7 μB (powder, for Ni).", "Measured on YNiO3 (monoclinic perovskite, P21/c): ordered moment 0.7 μB (for Ni, Ni4+ site of charge-disproportionated structure)."], "structure": {"cell": {"a": 5.395, "c": 12.486}, "sites": [["Y", "6a", 0, 0, 0.25], ["Ni", "6b", 0, 0, 0], ["O", "18e", 0.413, 0, 0.25]], "relaxed_in": "r²SCAN+U (U = 2.4 eV on Ni)", "starting_structure": "a calculated one from the Alexandria database"}, "ground_state": {"method": "r²SCAN+U", "program": "dft", "energy_above_hull_meV_per_atom": 47}, "notes_on_the_results": {"notes": ["By their coarse meshes of k-points, the list's energies can be several meV off.", "The crystal lies 47 meV per atom above another structure of this formula, one from the Materials Project in space group Pnma.", "The pairs that O bridges at over 140° are Ni–O–Ni at 3.75 Å (152°).", "This is the lowest state found from eight collinear starts. The list's distances and energies, per Ni, are from rougher runs with fewer k-points, on the structure relaxed from parallel spins. With the two compared states relaxed and with the full k-points, the best other state lies 24 meV per Ni higher. The best other state turns over less often than the simplest orders do, as with two layers up and two down, or unevenly, as with one spin in four. Against parallel spins, the lowest of the simplest lies at +80 meV per Ni with the full k-points. The list leaves out further states, from +122 up.", "The best other state, which lay at +38 meV per Ni in the rougher runs, has relaxed into a structure that differs from the ground state's by a strain of up to 3.7% and shifts of up to 0.34 Å. A start with parallel spins that is relaxed from there reaches no clearly lower form.", "The Ni ions lie on a symmetry axis and, by a rough count from the net moment, may have their d level partly filled, and no run started from a Jahn–Teller distortion that alternates from ion to ion. So r²SCAN+U could have missed a gap that needs such a distortion, or an order of the orbitals or charges.", "The electrons with a U may settle in several states, and this is the lowest that a search found in this cell.", "It is a half-metal, with its gap in the minority spin.", "The crystal comes out as a metal with its U, which suits insulators: a U favours moments, and an order of charges or orbitals that would open a gap can be missed."]}}